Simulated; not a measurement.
{"formula": "Tl4CaCd3F12", "space_group": "Im-3m", "property": "effective masses", "method": {"name": "r²SCAN without spin–orbit coupling or phonons, as the bare bands' conductivity masses, averaged over each edge's carriers at 300 K", "program": "The DFT code and BoltzTraP2 26.3.1", "known_error": "Without spin–orbit coupling, masses in compounds of Tl, Pb, Bi, Po or At can be far off, and in our tests on two lead chalcogenides were about four times the measured ones or more."}, "notes": ["The distance to the next band is the least at one k-point, among the states within 0.1 eV of the edge.", "Spin–orbit coupling on its heavy atoms can change the masses markedly.", "The calculated cell is nearly 4 copies of a smaller one. That folds the bands, so the next band can be the same one, brought from another wavevector.", "The remaining notes are on the crystal's structure and ground state.", "Without spin–orbit coupling, the gap in r²SCAN of a halide of Tl or Pb is typically about 10% too narrow.", "With spin–orbit coupling a gap in r²SCAN is usually too narrow, so it needn't be nearer the real one than the gap without."], "values": {"electron_mass_mₑ": 0.57, "electron_density_of_states_mass_mₑ": 0.91, "effective_density_of_conduction_states_at_300_K_per_cm3": 2.2e+19, "distance_to_the_next_conduction_band_eV": 0.0, "hole_mass_mₑ": 1.1, "hole_density_of_states_mass_mₑ": 1.1, "effective_density_of_valence_states_at_300_K_per_cm3": 2.7e+19, "distance_to_the_next_valence_band_eV": 0.32}, "structure": {"cell": {"a": 8.834}, "sites": [["Tl", "8c", 0.25, 0.25, 0.25], ["Ca", "2a", 0, 0, 0], ["Cd", "6b", 0, 0.5, 0.5], ["F", "12d", 0.25, 0, 0.5], ["F", "12e", 0.2506, 0, 0]], "relaxed_in": "r²SCAN", "starting_structure": "a calculated one from the Alexandria database"}, "ground_state": {"method": "r²SCAN", "program": "dft", "energy_above_hull_meV_per_atom": 17, "magnetic_order": "none"}, "notes_on_the_results": {"notes": ["Two bands meet at the conduction bottom, to within 5 meV."]}, "run_times": {"this_property": ["r²SCAN single point with band energies, 2 runs (20 atoms, 3×3×3 k-mesh): 12 s (bands at 5 k-points) and 15 s (bands at 16 k-points) on 4 vCPUs (Intel Xeon).", "r²SCAN single point with band energies, 4 runs (20 atoms, 3×3×3 k-mesh): from 13 s (bands at 53 k-points) to 36 s (bands at 320 k-points) on 16 vCPUs (Intel Xeon), summing to 98 s.", "BoltzTraP2, band interpolation and Boltzmann transport (20 atoms, 8 bands, 117 irreducible k-points): 8 s on 4 vCPUs (AMD EPYC).", "Together these used 28 vCPU-minutes."]}}